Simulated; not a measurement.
{"formula": "ZrTi2Co2", "space_group": "Cmc2_1", "property": "electric field gradients and quadrupole couplings", "method": {"name": "r²SCAN", "program": "dft", "known_error": "In our tests on 74 crystals, 83 quadrupole couplings of various elements lay typically 10% from the measured ones, and within 25% four times in five, though small ones can be far off."}, "notes": ["The gradients are for atoms at rest. Vzz is the tensor's principal value of largest size. A coupling is the size of eQVzz/h, for the isotope's tabulated quadrupole moment Q (Stone, IAEA, INDC(NDS)-0833, 2021). A site's number counts its element's sites in the structure's order.", "The remaining notes are on the crystal's structure and ground state.", "r²SCAN puts the magnetic metals Cr, Fe and Co too low in energy beside many of their compounds, so one that has been made can seem unstable, most of all where that element is among its competing phases."], "caution": "Some of these results are doubtful; see the notes after them.", "values": {"sites": {"Zr": {"Vzz_1e21_V_per_m2": 4.78, "asymmetry": 0.43, "isotope": "91Zr", "quadrupole_coupling_size_MHz": 20.3, "highest_NQR_line_MHz": 5.9}, "Ti1": {"Vzz_1e21_V_per_m2": 1.33, "asymmetry": 1.0, "isotope": "49Ti", "quadrupole_coupling_size_MHz": 7.94, "highest_NQR_line_MHz": 1.52}, "Ti2": {"Vzz_1e21_V_per_m2": -1.0, "asymmetry": 0.63, "isotope": "49Ti", "quadrupole_coupling_size_MHz": 5.95, "highest_NQR_line_MHz": 1.22}, "Co1": {"Vzz_1e21_V_per_m2": 5.13, "asymmetry": 0.84, "Vzz_axis": "along a", "isotope": "59Co", "quadrupole_coupling_size_MHz": 52.1, "highest_NQR_line_MHz": 10.3}, "Co2": {"Vzz_1e21_V_per_m2": -6.3, "asymmetry": 0.02, "Vzz_axis": "at 69° to its shortest bond (to Ti)", "isotope": "59Co", "quadrupole_coupling_size_MHz": 64.0, "highest_NQR_line_MHz": 13.7}}}, "structure": {"cell": {"a": 3.258, "b": 11.886, "c": 8.056}, "sites": [["Zr", "4a", 0, 0.0929, 0], ["Ti", "4a", 0, 0.1856, 0.3784], ["Ti", "4a", 0, 0.3889, 0.1574], ["Co", "4a", 0, 0.2552, 0.6763], ["Co", "4a", 0, 0.4556, 0.8322]], "relaxed_in": "r²SCAN", "starting_structure": "a calculated one from the Alexandria database"}, "ground_state": {"method": "r²SCAN", "program": "dft", "energy_above_hull_meV_per_atom": 180, "magnetic_order": "none"}, "notes_on_the_results": {"notes": ["By Löwdin's projections, Co1's d orbitals hold 7.93 electrons, and dxy + dx²−y² − (dxz + dyz)/2 − dz² is −0.03, with z along the axis of Vzz; Co2's d orbitals hold 7.94 electrons, and dxy + dx²−y² − (dxz + dyz)/2 − dz² is 0.00, with z along the axis of Vzz. These counts move charge from anions to cations, so they compare only between sites with like neighbours, and to about 0.03 electron. A positive imbalance makes Vzz more positive, but uneven p orbitals, which aren't counted, often outweigh it.", "At Zr, Ti1 and Ti2, a coarser mesh of k-points may change the gradient by up to a quarter, or by 0.04 × 10²¹ V/m² where it is small.", "Where the asymmetry is near 1, Vzz's sign and axis say little."]}, "run_times": {"this_property": ["r²SCAN single point with electric field gradients, 2 runs (10 atoms): 38 s (1,176 k-points) and 99 s (2,430 k-points) on 16 vCPUs (Intel Xeon).", "r²SCAN single point (10 atoms, 600 k-points): 2.3 min on 4 vCPUs (Intel Xeon).", "Together these used 46 vCPU-minutes."]}}